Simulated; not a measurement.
{"formula": "Nb14WFe", "space_group": "P4/mmm", "property": "electric field gradients and quadrupole couplings", "method": {"name": "r²SCAN", "program": "dft", "known_error": "In our tests on 74 crystals, none a known magnet or with a U, 83 quadrupole couplings lay typically 10% from the measured ones, but small ones can be far off, and in four salts with nearly degenerate d orbitals Fe's Mössbauer splittings were mostly 1.6 to 3 times too large."}, "notes": ["Spin–orbit coupling is left out, which can move the gradients at and beside W. In our tests it moved some heavy elements' by next to nothing, and Bi's in Bi₂Se₃ by over half.", "The gradients are those of the magnetic state, whose order, uneven filling of the orbitals or slight distortion can give a site a gradient or an asymmetry that the structure's symmetry forbids. An NQR line leaves out the hyperfine field of that order, which would split it.", "The remaining notes are on the crystal's structure and ground state.", "r²SCAN puts the magnetic metals Cr, Fe and Co too low in energy beside many of their compounds, so one that has been made can seem unstable, most of all where that element is among its competing phases.", "r²SCAN can give a metal moments that are too large, or that the real one lacks, and can choose the wrong order."], "caution": "Some of these results are doubtful; see the notes after them.", "values": {"sites": null}, "structure": {"cell": {"a": 6.528, "c": 6.551}, "sites": [["Nb", "1a", 0, 0, 0], ["Nb", "1c", 0.5, 0.5, 0], ["Nb", "2e", 0, 0.5, 0.5], ["Nb", "2f", 0, 0.5, 0], ["Nb", "8r", 0.2505, 0.2505, 0.2551], ["W", "1b", 0, 0, 0.5], ["Fe", "1d", 0.5, 0.5, 0.5]], "relaxed_in": "r²SCAN", "starting_structure": "a calculated one from the Alexandria database"}, "ground_state": {"method": "r²SCAN", "program": "dft", "energy_above_hull_meV_per_atom": 27, "magnetic_order": "ferromagnetic"}, "notes_on_the_results": {"notes": ["The gradients are for atoms at rest. Vzz is the tensor's principal value of largest size, in 10²¹ V/m², and η its asymmetry. C_Q is the size of eQVzz/h, for ⁹³Nb, which has spin 9/2 and Q = −320 mb (Stone, IAEA, INDC(NDS)-0833, 2021). A site's number counts its element's sites in the structure's order. None is given as a value, since a gradient at Nb didn't settle.", "The gradient at Nb1 didn't settle, since its Vzz of about −0.68 changes by 0.23 on a coarser mesh of k-points.", "At Nb2, Vzz = +4.98 along c and η = 0, so ⁹³Nb has C_Q = 38.5 MHz and its highest NQR line at 6.42 MHz.", "At Nb3, Vzz = +5.81 at right angles to c and η = 0.25, so ⁹³Nb has C_Q = 45.0 MHz and its highest NQR line at 7.46 MHz. A coarser mesh of k-points changes it by 13%.", "The gradient at Nb4 didn't settle, since its Vzz of about −0.28 changes by 0.41 on a coarser mesh of k-points.", "At Nb5, Vzz = −2.05 along its bonds to Nb and W and η = 0.46, so ⁹³Nb has C_Q = 15.8 MHz and its highest NQR line at 2.59 MHz. A coarser mesh of k-points changes it by 11%.", "By Löwdin's projections, Nb2's d orbitals hold 4.42 electrons, and dxy + dx²−y² − (dxz + dyz)/2 − dz² is +0.01, with z along the axis of Vzz; Nb3's d orbitals hold 4.42 electrons, and dxy + dx²−y² − (dxz + dyz)/2 − dz² is +0.01, with z along the axis of Vzz; Nb5's d orbitals hold 4.35 electrons, and dxy + dx²−y² − (dxz + dyz)/2 − dz² is 0.00, with z along the axis of Vzz. These counts move charge from anions to cations, so they compare only between sites with like neighbours, and to about 0.03 electron. A positive imbalance makes Vzz more positive, but uneven p orbitals, which aren't counted, often outweigh it.", "Vzz at other sites: W +1.75, Fe −0.08. Vzz at W and Fe is unsure, since it changes much with the k-points.", "At another element's site that isn't called unsure, a coarser mesh of k-points may change the gradient by up to a quarter, or by 0.04 × 10²¹ V/m² where it is small."]}, "run_times": {"this_property": ["r²SCAN single point with electric field gradients, 2 runs (16 atoms, spin-polarised): 38 s (320 k-points) and 72 s (686 k-points) on 16 vCPUs (AMD EPYC).", "r²SCAN single point (16 atoms, 768 k-points, spin-polarised): 81 s on 16 vCPUs (AMD EPYC).", "Together these used 51 vCPU-minutes."]}}